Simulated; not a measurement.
{"material": "Pt(001) on SrO-ended SrTiO₃(001) (cubic perovskite structure)", "family": "metal films on oxides and halides", "design": {"metal": "Pt(001)", "substrate": "SrTiO3(001):SrO"}, "interface": "Pt(001) on SrO-ended SrTiO₃(001) (cubic perovskite structure)", "metal_structure": "fcc", "model": "A clean film on a clean face, at 0 K. It is strained to a common cell with at least six of its atoms to a layer, and never to a smaller one or a multiple of that, even where the two lattices match, so it usually meets the face at many different sites. The work of adhesion is the work to part them, or twice the metal's surface energy if that is less. The contact angle follows from it by the Young–Dupré equation.", "method": "r²SCAN+rVV10 with PAW at 450 eV, in the DFT code. The learned potential PET-MAD searched for the face's reconstruction and the film's placing, and DFT relaxed the lowest that it found, with the ceramic's lower half held and the film's outer layers rigid. There is no dipole correction. Each material's crystal and surface energy, and an insulator's band edges, were calculated once beforehand, and aren't among this design's timed runs.", "check_against_measurements": {"summary": "The work of adhesion was compared with published wetting, mostly read at second hand (Harding 1970, Ogino 1973, Li 1992, Gladkikh 2015, and others). Nearly all is of liquid drops, whose works were divided by 0.78, the median ratio of the liquids' measured tensions to the calculated surface energies. On 46 pairs, changes were 0.73 J/m² off, against 0.84 for predicting none, but changes of substrate alone were no better than predicting none, and Fe, Co and Ni on silica came out about 1 J/m² too low. So the least change is supported only for a change of metal. A single contact angle, fitted to all pairs, does better, at 0.60. Pairs that reacted in the laboratory were left out, though some are allowed here, such as Ti on MgO. The angle was not scored, and the height and the barrier are unchecked. Three pairs that were found later, on Y₂O₃ and BaTiO₃, were missed by 0.4 to 0.6 J/m², and leave those figures nearly as they are. Only 16 of the listed crystals were compared, so the rest are unchecked, as are films of Sb, Bi and compounds.", "properties": {"work of adhesion": {"bar": "missed, with an error in a change of 0.73 J/m² where at most 0.45 was allowed, and 73% of signs right where 80% were needed", "least_change_taken_as_resolved": "0.8 J/m²"}}, "failed": {"a work of adhesion's change between two substrates": "an error in a change of 0.68 J/m², against a bar of 0.45 and 0.60 for predicting no change"}}, "warnings": ["There is no Hubbard U, and no spin unless the metal is a magnet, so electrons that pass to the oxide's cations are poorly described."], "work_of_adhesion_J_per_m2": 1.34, "work_to_part_J_per_m2": 1.34, "work_to_part_before_sides_relax_J_per_m2": 1.89, "work_to_part_by_PET_MAD_J_per_m2": 0.87, "given_back_as_sides_relax_J_per_m2": {"film": 0.46, "ceramic": 0.09}, "contact_angle_degrees": 118, "metal_surface_energy_J_per_m2": 2.5, "ceramic_surface_energy_mean_of_both_faces_J_per_m2": 1.43, "first_layer_above_highest_ceramic_atom_angstrom": 2.43, "first_layer_to_nearest_ceramic_atom": {"Pt–Sr": {"least_angstrom": 3.02, "mean_angstrom": 3.15, "film_atoms": 10, "film_atoms_near_the_least": 8, "near_means_within_angstrom": 0.35}, "Pt–O": {"least_angstrom": 2.11, "mean_angstrom": 2.91, "film_atoms": 10, "film_atoms_near_the_least": 4, "near_means_within_angstrom": 0.35}, "Pt–Ti": {"least_angstrom": 4.05, "mean_angstrom": 4.66, "film_atoms": 10, "film_atoms_near_the_least": 4, "near_means_within_angstrom": 0.35}}, "in_the_top_angstrom_of_a_cell_of_the_bare_face": "1 O and 1 Sr", "area_angstrom2": 75.9, "film_principal_strains": [-0.0073, -0.0073], "angle_as_laid_between_film_shortest_in_plane_bond_and_face_shortest_repeat_degrees": 8.1, "k_mesh": [3, 3, 1], "electron_barrier_with_HSE06_edges_eV": 1.33, "ceramic_HSE06_gap_on_its_mesh_eV": 3.36, "barrier_range_over_the_middle_atoms_eV": 0.34, "barrier_definition": "The bulk's HSE06 conduction edge, lined up on the electrostatic potential at the slab's middle atoms, less the slab's r²SCAN+rVV10 Fermi level. The range is the span of those atoms' line-ups. That span is between single sites of a thin, relaxed slab, and isn't the mean's error. In 173 test designs the innermost atoms alone moved the mean by at most about 0.25 eV.", "bulk_HSE06_and_r2SCAN_edges_seconds_on_16_CPUs": 19, "structure_relaxed_by_PET_MAD": {"cell_angstrom": [[3.897, 7.794, 0.0], [-7.794, 3.897, 0.0], [0.0, 0.0, 29.308]], "elements": ["Sr", "Sr", "Sr", "Sr", "Sr", "O", "O", "O", "O", "O", "Ti", "Ti", "Ti", "Ti", "Ti", "O", "O", "O", "O", "O", "O", "O", "O", "O", "O", "Sr", "Sr", "Sr", "Sr", "Sr", "O", "O", "O", "O", "O", "Ti", "Ti", "Ti", "Ti", "Ti", "O", "O", "O", "O", "O", "O", "O", "O", "O", "O", "Sr", "Sr", "Sr", "Sr", "Sr", "O", "O", "O", "O", "O", "Ti", "Ti", "Ti", "Ti", "Ti", "O", "O", "O", "O", "O", "O", "O", "O", "O", "O", "Pt", "Pt", "Pt", "Pt", "Pt", "Pt", "Pt", "Pt", "Pt", "Pt", "Pt", "Pt", "Pt", "Pt", "Pt", "Pt", "Pt", "Pt", "Pt", "Pt", "Pt", "Pt", "Pt", "Pt", "Pt", "Pt", "Pt", "Pt", "Pt", "Pt", "Pt", "Pt", "Pt", "Pt", "Pt", "Pt", "Pt", "Pt", "Pt", "Pt"], "positions_angstrom": [[-3.924, 3.877, 15.148], [-3.896, 7.798, 14.976], [-3.875, 11.714, 15.146], [-0.025, 3.921, 15.148], [0.018, 7.771, 15.146], [-1.946, 1.95, 15.172], [-2.03, 5.824, 15.285], [-1.924, 9.66, 15.283], [-5.868, 5.928, 15.285], [2.037, 5.87, 15.284], [-1.954, 1.95, 13.377], [-1.961, 5.831, 13.33], [-1.937, 9.738, 13.328], [-5.866, 5.857, 13.33], [1.952, 5.864, 13.329], [-0.01, 9.748, 13.271], [-3.903, 5.84, 13.268], [-3.886, 9.751, 13.269], [0.015, 1.945, 13.272], [0.004, 5.847, 13.37], [-1.941, 3.911, 13.272], [-1.939, 7.786, 13.269], [-5.842, 3.898, 13.37], [-5.85, 7.803, 13.271], [1.946, 7.783, 13.272], [-3.887, 3.886, 11.316], [-3.899, 7.795, 11.302], [-0.013, 0.012, 11.315], [-0.014, 3.885, 11.316], [0.01, 7.806, 11.316], [-1.947, 1.948, 11.296], [-1.931, 5.846, 11.343], [-1.948, 9.759, 11.343], [-5.845, 5.83, 11.343], [1.935, 5.844, 11.343], [-1.949, 1.949, 9.406], [-1.949, 5.846, 9.406], [-1.949, 9.743, 9.406], [-5.846, 5.846, 9.406], [1.948, 5.846, 9.406], [-3.897, 1.949, 9.406], [-3.897, 5.846, 9.406], [-3.897, 9.743, 9.406], [0.0, 1.949, 9.406], [0.0, 5.846, 9.406], [-1.949, 3.897, 9.406], [-1.949, 7.794, 9.406], [-5.846, 3.897, 9.406], [1.948, 3.897, 9.406], [1.948, 7.794, 9.406], [-3.884, 3.912, 7.338], [-3.884, 7.809, 7.338], [-7.781, 3.912, 7.338], [0.014, 3.912, 7.338], [0.014, 7.809, 7.338], [-1.96, 1.939, 7.431], [-1.96, 5.836, 7.431], [-1.96, 9.734, 7.431], [-5.857, 5.836, 7.431], [1.937, 5.836, 7.431], [-1.901, 1.997, 5.595], [-1.901, 5.894, 5.595], [-1.901, 9.791, 5.595], [-5.798, 5.894, 5.595], [1.996, 5.894, 5.595], [-0.046, 9.705, 5.501], [-3.943, 5.808, 5.501], [-3.943, 9.705, 5.501], [-0.046, 1.911, 5.501], [-0.046, 5.808, 5.501], [-1.991, 3.857, 5.5], [-1.991, 7.754, 5.5], [-5.888, 3.857, 5.5], [1.906, 3.857, 5.5], [1.906, 7.754, 5.5], [-4.263, 14.807, 18.06], [-4.677, 12.07, 18.057], [-5.234, 9.417, 17.307], [-1.606, 14.258, 17.304], [-7.0, 15.22, 18.058], [-7.416, 12.483, 18.055], [-7.792, 9.749, 18.007], [-1.941, 11.699, 18.005], [-10.071, 13.038, 17.309], [-6.459, 17.882, 17.308], [-2.525, 15.96, 19.797], [-3.046, 13.264, 19.894], [-3.527, 10.327, 19.793], [-3.895, 7.798, 18.974], [-5.462, 16.437, 19.895], [-5.841, 13.643, 19.935], [-6.22, 10.85, 19.893], [-8.155, 16.957, 19.797], [-8.636, 14.023, 19.893], [-9.156, 11.33, 19.796], [-4.281, 14.813, 21.845], [-4.67, 12.085, 21.845], [-5.06, 9.357, 21.845], [-1.553, 14.423, 21.845], [-7.009, 15.202, 21.845], [-7.398, 12.474, 21.845], [-7.788, 9.747, 21.845], [-1.942, 11.695, 21.845], [-10.126, 12.864, 21.845], [-6.619, 17.93, 21.845], [-2.722, 15.982, 23.808], [-3.112, 13.254, 23.808], [-3.501, 10.526, 23.808], [-3.891, 7.798, 23.808], [-5.45, 16.372, 23.808], [-5.839, 13.644, 23.808], [-6.229, 10.916, 23.808], [-8.178, 16.761, 23.808], [-8.567, 14.033, 23.808], [-8.957, 11.306, 23.808]]}, "structure_relaxed_by_DFT": {"cell_angstrom": [[3.897, 7.794, 0.0], [-7.794, 3.897, 0.0], [0.0, 0.0, 29.308]], "elements": ["Sr", "Sr", "Sr", "Sr", "Sr", "O", "O", "O", "O", "O", "Ti", "Ti", "Ti", "Ti", "Ti", "O", "O", "O", "O", "O", "O", "O", "O", "O", "O", "Sr", "Sr", "Sr", "Sr", "Sr", "O", "O", "O", "O", "O", "Ti", "Ti", "Ti", "Ti", "Ti", "O", "O", "O", "O", "O", "O", "O", "O", "O", "O", "Sr", "Sr", "Sr", "Sr", "Sr", "O", "O", "O", "O", "O", "Ti", "Ti", "Ti", "Ti", "Ti", "O", "O", "O", "O", "O", "O", "O", "O", "O", "O", "Pt", "Pt", "Pt", "Pt", "Pt", "Pt", "Pt", "Pt", "Pt", "Pt", "Pt", "Pt", "Pt", "Pt", "Pt", "Pt", "Pt", "Pt", "Pt", "Pt", "Pt", "Pt", "Pt", "Pt", "Pt", "Pt", "Pt", "Pt", "Pt", "Pt", "Pt", "Pt", "Pt", "Pt", "Pt", "Pt", "Pt", "Pt", "Pt", "Pt"], "positions_angstrom": [[-3.912, 3.872, 15.117], [-3.897, 7.795, 14.963], [-3.882, 11.716, 15.117], [-0.025, 3.912, 15.117], [0.024, 7.779, 15.117], [-1.949, 1.948, 15.144], [-2.035, 5.81, 15.283], [-1.914, 9.655, 15.284], [-5.882, 5.932, 15.283], [2.036, 5.88, 15.284], [-1.949, 1.948, 13.344], [-1.958, 5.83, 13.301], [-1.933, 9.733, 13.301], [-5.861, 5.855, 13.301], [1.958, 5.861, 13.301], [-0.014, 9.748, 13.248], [-3.906, 5.839, 13.268], [-3.889, 9.749, 13.268], [0.014, 1.942, 13.248], [-0.0, 5.845, 13.358], [-1.943, 3.911, 13.248], [-1.942, 7.786, 13.268], [-5.846, 3.897, 13.358], [-5.852, 7.802, 13.268], [1.942, 7.78, 13.249], [-3.886, 3.884, 11.3], [-3.897, 7.794, 11.285], [-0.012, 0.013, 11.3], [-0.013, 3.885, 11.3], [0.013, 7.806, 11.3], [-1.949, 1.948, 11.295], [-1.936, 5.854, 11.345], [-1.958, 9.755, 11.345], [-5.837, 5.832, 11.345], [1.935, 5.836, 11.345], [-1.949, 1.949, 9.406], [-1.949, 5.846, 9.406], [-1.949, 9.743, 9.406], [-5.846, 5.846, 9.406], [1.948, 5.846, 9.406], [-3.897, 1.949, 9.406], [-3.897, 5.846, 9.406], [-3.897, 9.743, 9.406], [0.0, 1.949, 9.406], [0.0, 5.846, 9.406], [-1.949, 3.897, 9.406], [-1.949, 7.794, 9.406], [-5.846, 3.897, 9.406], [1.948, 3.897, 9.406], [1.948, 7.794, 9.406], [-3.884, 3.912, 7.338], [-3.884, 7.809, 7.338], [-7.781, 3.912, 7.338], [0.014, 3.912, 7.338], [0.014, 7.809, 7.338], [-1.96, 1.939, 7.431], [-1.96, 5.836, 7.431], [-1.96, 9.734, 7.431], [-5.857, 5.836, 7.431], [1.937, 5.836, 7.431], [-1.901, 1.997, 5.595], [-1.901, 5.894, 5.595], [-1.901, 9.791, 5.595], [-5.798, 5.894, 5.595], [1.996, 5.894, 5.595], [-0.046, 9.705, 5.501], [-3.943, 5.808, 5.501], [-3.943, 9.705, 5.501], [-0.046, 1.911, 5.501], [-0.046, 5.808, 5.501], [-1.991, 3.857, 5.5], [-1.991, 7.754, 5.5], [-5.888, 3.857, 5.5], [1.906, 3.857, 5.5], [1.906, 7.754, 5.5], [-4.283, 14.819, 18.009], [-4.666, 12.08, 18.009], [-5.198, 9.436, 17.294], [-1.639, 14.286, 17.292], [-7.022, 15.201, 18.009], [-7.405, 12.462, 18.009], [-7.793, 9.744, 17.961], [-1.947, 11.692, 17.962], [-10.049, 12.994, 17.294], [-6.492, 17.845, 17.292], [-2.538, 15.951, 19.744], [-3.05, 13.27, 19.822], [-3.534, 10.333, 19.743], [-3.896, 7.793, 19.01], [-5.474, 16.435, 19.822], [-5.844, 13.641, 19.875], [-6.215, 10.847, 19.822], [-8.155, 16.946, 19.744], [-8.638, 14.011, 19.822], [-9.151, 11.331, 19.743], [-4.285, 14.81, 21.739], [-4.675, 12.082, 21.739], [-5.065, 9.354, 21.739], [-1.558, 14.42, 21.739], [-7.013, 15.199, 21.739], [-7.403, 12.471, 21.739], [-7.793, 9.743, 21.739], [-1.947, 11.692, 21.739], [-10.131, 12.861, 21.739], [-6.624, 17.927, 21.739], [-2.727, 15.979, 23.702], [-3.116, 13.251, 23.702], [-3.506, 10.523, 23.702], [-3.896, 7.795, 23.702], [-5.454, 16.368, 23.702], [-5.844, 13.64, 23.702], [-6.234, 10.912, 23.702], [-8.182, 16.758, 23.702], [-8.572, 14.03, 23.702], [-8.962, 11.302, 23.702]]}, "run_times": ["search of a film's placings with PET-MAD (115 atoms): 112 s on 16 vCPUs (AMD EPYC).", "r²SCAN+rVV10 relaxation of a slab, 5 runs (40 to 115 atoms): 53 to 521 s each on 16 vCPUs (AMD EPYC, Intel Xeon).", "r²SCAN+rVV10 levels of a slab (115 atoms): 111 s on 16 vCPUs (AMD EPYC)."]}